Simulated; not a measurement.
{"formula": "Cs2Rb3Br3F2", "space_group": "I4/mmm", "property": "effective masses", "method": {"name": "r²SCAN+rVV10 without spin–orbit coupling or phonons, as the bare bands' conductivity masses, averaged over each edge's carriers at 300 K", "program": "The DFT code and BoltzTraP2 26.3.1", "known_error": "We have no test on bands as narrow as its holes', whose masses depend strongly on the functional, and whose real carriers often hop as small polarons, while in our tests the electrons' masses of 12 semiconductors were 8% off HSE06's."}, "notes": ["A carrier's mass is the harmonic mean over directions.", "The distance to the next band is the least at one k-point, among the states within 0.1 eV of the edge.", "Spin–orbit coupling splits a degenerate valence top, and can make the holes' density-of-states mass lighter.", "The remaining notes are on the crystal's structure and ground state.", "The gap of a halide in r²SCAN+rVV10 is typically 25 to 35% too narrow, by our tests."], "values": {"electron_mass_mₑ": 0.47, "electron_masses_by_direction_mₑ": {"in the ab plane": 0.42, "along c": 0.63}, "electron_density_of_states_mass_mₑ": 0.47, "effective_density_of_conduction_states_at_300_K_per_cm3": 8e+18, "conduction_bottom_at": "Γ", "distance_to_the_next_conduction_band_eV": 0.88, "hole_mass_mₑ": 6.0, "hole_masses_by_direction_mₑ": {"in the ab plane": 4.2, "along c": 48}, "hole_density_of_states_mass_mₑ": 9.8, "effective_density_of_valence_states_at_300_K_per_cm3": 7.7e+20, "valence_top_at": "Γ", "distance_to_the_next_valence_band_eV": 0.0}, "structure": {"cell": {"a": 5.189, "c": 27.71}, "sites": [["Cs", "4d", 0, 0.5, 0.25], ["Rb", "2a", 0, 0, 0], ["Rb", "4e", 0, 0, 0.3807], ["Br", "2b", 0, 0, 0.5], ["Br", "4e", 0, 0, 0.1296], ["F", "4e", 0, 0, 0.2882]], "relaxed_in": "r²SCAN+rVV10", "starting_structure": "a calculated one from the Alexandria database"}, "ground_state": {"method": "r²SCAN+rVV10", "program": "dft", "energy_above_hull_meV_per_atom": 83, "magnetic_order": "none"}, "notes_on_the_results": {"notes": ["Two bands meet at the valence top, to within 5 meV."]}, "run_times": {"this_property": ["r²SCAN+rVV10 single point with band energies, 2 runs (10 atoms, 25 k-points): 9 s (bands at 25 k-points) and 10 s (bands at 21 k-points) on 4 vCPUs (Intel Xeon).", "r²SCAN+rVV10 single point with band energies, 4 runs (10 atoms, 25 k-points): from 8 s (bands at 58 k-points) to 53 s (bands at 320 k-points) on 16 vCPUs (Intel Xeon), summing to 84 s.", "BoltzTraP2, band interpolation and Boltzmann transport (10 atoms, 9 bands, 136 irreducible k-points): 6 s on 4 vCPUs (AMD EPYC).", "Together these used 24 vCPU-minutes."]}}